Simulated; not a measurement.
{"step": "SiCl2OCH(CH3)2* → CH3CH(CH3)O* + SiCl2*", "face": "C54-TiSi₂(111)", "about": "Part of a network of reactions for the thermal atomic layer deposition of TiSi2 on itself. The slab was cut from the crystal at rev-vdW-DF2's lattice (a = 4.805, b = 8.267, c = 8.541 Å), and is 6.9 Å thick, with its lowest 42% of atoms held and Si outermost. In rev-vdW-DF2 it had the lowest surface energy of 26 endings of 9 low-index faces that aren't polar, each in its smallest cell, at chemical potentials midway between those of the film's equilibria with its two neighbouring solids. In rev-vdW-DF2's tests of this slab with Cl, CO and an adatom, a finer k-mesh than the energies' moved an energy of adsorption by up to 0.01 eV (1.1%), a wider cell (where the site was the same) by 0.006 eV (0.5%), and more held layers by 0.04 eV (3.5%), where the percentages are of those energies' mean size. The film is taken to be this form of the crystal, though it may grow in another, or be amorphous.", "method": "Plane-wave PAW DFT in our DFT code. rev-vdW-DF2 made the structures and vibrations, from starts that learned potentials proposed, and r²SCAN+rVV10, optB88-vdW and RPBE are single points on those structures. optB88-vdW is close kin to rev-vdW-DF2, so their agreement shows little, and RPBE has no dispersion, so it binds large fragments too weakly. A star marks what is adsorbed. Each fragment is alone in its cell on a clean face, where a film that grows is crowded and rough. Energies are electronic, with no zero-point energy unless they say so. The slab is Ti24Si48, with its lowest 30 atoms held, in a cell of 1.36 nm² by 25 Å, with a dipole correction. Its k-mesh is 2×2 shifted for structures and 3×3 for energies, which are extrapolated from a Gaussian smearing of 0.2 eV. Each energy had a search for lower electronic states. rev-vdW-DF2's also tested for a magnet, and the other methods have spin only where it found one. Wavenumbers are with the slab held still, so by the reduced mass the stretch of a bond to one of its atoms is too low, by up to about half where that atom is much the lighter. Reactants and products are each at their lowest found, and apart, from runs that aren't among those timed here. Atoms count as bonded within 1.22 times the sum of their covalent radii plus 0.1 Å, and hollows of different stacking aren't told apart.", "search": "The learned potential PET-MAD began 18 scans and 40 guesses with the bonds half made, and refined the lowest, which it also tried at 24 other places. Another learned potential climbed from 32 copies of the lowest tops. DFT tried 4 of the lowest paths, and a lower one may exist. Moves between sites and conformers are taken to be faster than the step. One calculator jumped between all these structures, which is the likely cause of any warning on its trajectory's energy.", "known_errors": ["Against 15 barriers of small molecules on Ru, Rh, Ir and NiAl, derived from measurements (three are those of functionals that match molecular beams, one of them RPBE), the mean absolute error was 0.41 eV (46% of the mean size) in rev-vdW-DF2, 0.50 (55%) in r²SCAN+rVV10, 0.35 (39%) in optB88-vdW and 0.16 (18%) in RPBE. On average rev-vdW-DF2 put the 7 from the gas 0.56 eV (77%) too low, the 5 splittings on the surface 0.29 eV (31%) too low and the 3 recombinations 0.28 eV (22%) too high. In rev-vdW-DF2, 29 differences between them of over 0.2 eV (0.87 on average) were 58% off, and 86% had the right sign. So rev-vdW-DF2 missed our pass mark (0.2 eV and 25%, with differences under 50% off and 85% right in sign). RPBE met it. Trends between faces are barely tested. No measured case had a halogen, a precursor or a large ligand, or was on Mo or a silicide.", "A random 162 steps were searched again on PET-MAD alone, about three times as hard and from another seed. In rev-vdW-DF2 its top was over 0.1 eV lower (about 14% of a typical barrier) in 24, and that much higher in 11. Only 10 of the lower ones were converged saddles that lead to the products, and those were at most 0.5 eV lower.", "As a test of the program alone, VASP made r²SCAN+rVV10 single points on the same structures for 1099 steps of smaller fragments without spin. Its barriers differed from our DFT code's by a mean 0.004 eV (0.6% of their mean size), and by at most 0.03."], "outcome": "The top is a saddle that was converged on DFT's forces, with a negative curvature along its mode. DFT relaxations from its two sides gave the structures before and after it. Those could stop at 0.05 eV/Å, so either may be a shelf and no true minimum.", "top_above_the_reactants_eV": {"rev-vdW-DF2": 0.68, "r²SCAN+rVV10": 0.71, "optB88-vdW": 0.68, "RPBE": 0.55, "range": "0.16 eV, 24% of their mean size (0.03 eV without RPBE)"}, "reaction_energy_eV": {"rev-vdW-DF2": 0.43, "r²SCAN+rVV10": 0.45, "optB88-vdW": 0.49, "RPBE": 0.47, "range": "0.06 eV, 13% of their mean size (0.06 eV without RPBE)", "signs": "agree"}, "rates": {"about": "By transition-state theory, at kT/h over the highest in free energy of the top and the two sides, with no tunnelling, diffusion or count of equivalent paths. Where two fragments meet, a constant is per site, and is to be multiplied by both coverages. The adsorbate's atoms vibrate harmonically on a rigid slab, with imaginary modes and those under 50 cm⁻¹ raised to that, which understates the entropy of what is loosely bound.", "°C": [200, 300, 400], "forward": {"rev-vdW-DF2_zero_point_change_to_the_top_eV": -0.03, "rev-vdW-DF2_prefactor_over_the_top_at_300_°C_per_s": "1.2e+13", "log10_rate_constant_per_s": {"rev-vdW-DF2": [6.1, 7.4, 8.2], "r²SCAN+rVV10": [5.8, 7.1, 8.0], "optB88-vdW": [6.1, 7.4, 8.3], "RPBE": [7.5, 8.5, 9.2], "range": [1.7, 1.4, 1.2], "range_without_RPBE": [0.3, 0.3, 0.3]}}, "backward": {"rev-vdW-DF2_zero_point_change_to_the_top_eV": 0.0, "rev-vdW-DF2_prefactor_over_the_top_at_300_°C_per_s": "3.7e+12", "log10_rate_constant_per_s": {"rev-vdW-DF2": [9.9, 10.4, 10.7], "r²SCAN+rVV10": [9.9, 10.4, 10.7], "optB88-vdW": [10.6, 10.9, 11.2], "RPBE": [11.7, 11.9, 12.0], "range": [1.8, 1.5, 1.3], "range_without_RPBE": [0.7, 0.5, 0.5]}}}, "in_rev-vdW-DF2": {"apart": {"SiCl2OCH(CH3)2*": "O to 1 Si; Si to 1 Si and 1 Ti", "CH3CH(CH3)O*": "O to 1 Si and 1 Ti", "SiCl2*": "Si to 2 Si and 1 Ti"}, "along_the_path": {"before": {"eV_against_the_top_on_the_structures_mesh": -0.68, "parting_O11–Si12_Å": 1.78, "bonded": "O to 1 Si; Si to 1 Si and 1 Ti"}, "top": {"eV_against_the_top_on_the_structures_mesh": 0.0, "parting_O11–Si12_Å": 3.33, "bonded": "O to 1 Si; Si to 1 Si and 1 Ti"}, "after": {"eV_against_the_top_on_the_structures_mesh": -0.14, "parting_O11–Si12_Å": 4.15, "bonded": "O to 1 Si and 1 Ti; Si to 1 Si and 1 Ti"}}, "at_the_top": {"bonds_to_the_slab_Å": {"O11–Si(s)": [1.66], "Si12–Ti(s)": [2.46], "Si12–Si(s)": [2.49]}, "own_bonds_Å": {"C1–C5": 1.52, "C5–C7": 1.52, "C5–O11": 1.45, "Si12–Cl13": 2.09, "Si12–Cl14": 2.1}, "bader_charge_e": -1.06, "bader_charges_e": {"C1": 0.03, "C5": 0.48, "C7": 0.01, "O11": -1.36, "Si12": 1.21, "Cl13": -0.73, "Cl14": -0.73}, "work_function_eV": {"clean": 4.68, "with_it": 4.6}, "d_band_centre_of_the_bonded_atoms_when_clean_eV": 1.13, "largest_move_of_a_slab_atom_Å": 0.23, "wavenumbers_cm-1": "66i 29 40 49 52 68 83 115 128 129 202 233 237 267 284 384 448 476 501 532 837 901 914 952 1088 1126 1147 1310 1318 1348 1363 1423 1426 1436 1448 2923 2931 2938 3001 3008 3014 3025", "structure_Å": "C1 0.00 0.00 3.43; H2 0.72 -0.82 3.56; H3 0.42 0.73 2.72; H4 -0.14 0.50 4.40; C5 -1.33 -0.53 2.92; H6 -1.73 -1.28 3.63; C7 -2.36 0.55 2.71; H8 -2.00 1.31 1.99; H9 -3.31 0.14 2.32; H10 -2.57 1.06 3.66; O11 -1.05 -1.27 1.70; Si12 -2.95 -3.99 1.43; Cl13 -2.01 -5.42 2.64; Cl14 -4.05 -2.90 2.84; Si(s) -1.60 -1.45 0.15; Ti(s) -2.86 -3.47 -0.98; Si(s) -4.56 -5.27 0.01"}}, "run_times": ["a search for a fragment's poses with the learned potential PET-MAD (86 atoms): 1,103 s on 16 vCPUs (Intel Xeon).", "a search for a step's saddles with the learned potential PET-MAD (86 atoms): 1,830 s on 16 vCPUs (Intel Xeon).", "rev-vdW-DF2 search for a saddle and its ends in our DFT code, with the learned potential PET-MAD choosing the steps, 2 runs (86 atoms): 376 to 1,189 s each on 16 vCPUs (AMD EPYC, Intel Xeon).", "rev-vdW-DF2 relaxation of a slab in our DFT code (72 atoms): 25 s on 16 vCPUs (AMD EPYC).", "rev-vdW-DF2 single point on a slab in our DFT code, with a search for lower electronic states, 3 runs (72 to 86 atoms): 14 to 272 s each on 16 vCPUs (AMD EPYC).", "r²SCAN+rVV10 single point on a slab in our DFT code, with a search for lower electronic states, 2 runs (72 to 86 atoms): 85 to 126 s each on 16 vCPUs (AMD EPYC).", "optB88-vdW single point on a slab in our DFT code, with a search for lower electronic states, 2 runs (72 to 86 atoms): 27 to 39 s each on 16 vCPUs (AMD EPYC).", "RPBE single point on a slab in our DFT code, with a search for lower electronic states, 2 runs (72 to 86 atoms): 19 to 32 s each on 16 vCPUs (AMD EPYC).", "searches for saddles and their ends with a learned potential, and not DFT (86 atoms): 34 s on one shared H100.", "rev-vdW-DF2 force constants of an adsorbate by finite differences in our DFT code, 3 runs (86 atoms): 309 to 659 s each on 16 vCPUs (AMD EPYC)."]}